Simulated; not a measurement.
{"material": "amorphous SiO₂/largely crystalline HfO₂ with an oxide layer of 50% B and 50% Pa, at 3.6×10¹⁴ cations/cm²", "family": "thinner and thicker dipole layers between amorphous silica and largely crystalline hafnia", "design": {"dopant": "Pa", "codopant": "B", "share": 50, "cations": 4}, "added_cations_1e14_per_cm2": {"B": 1.81, "Pa": 1.81}, "method": "Learned potentials made this structure. NEP89 quenched the two films, and PET-MAD relaxed them, and then, with every mass set to 25 u, melted the middle of the stack at 5000 K, held it at 3200 K for 4.5 ps, cooled it to 1400 K in 9 ps and then to 100 K, and relaxed it. r²SCAN at 500 eV (PAW, Γ point, dipole correction) then relaxed it for up to 12 steps, towards 0.12 eV/Å. Atoms tagged 0 stayed where the potentials put them, and those tagged 2 moved as one body. The undoped stacks' and crystalline oxides' values were calculated beforehand in the DFT code, with the same PAW files. A threshold shift is the vacuum step of a blank, which is the same stack with a layer of HfO₂, less this stack's. The blank's layer has as many cations as this one. What HSE06 adds to the blank is taken from a blank with eight. No cell was tested for whether bonds still join the silica to the hafnia.", "check_against_measurements": "At this dose the method failed its check. With La, Al and Y, mean shifts from the blank were 0.165 V off, where predicting no shift gives 0.166, though the three came out in the measured order. From the stack with no layer, which wasn't the check's zero, they were 0.05 V off. The measured values were interpolated or scaled from other doses, and the other elements and quantities are unchecked at this one. No measured shift was compared for B. No measured shift was compared for Pa.", "limits": "There is no silicon channel, gate metal or fixed charge, and the layer was put at the interface by hand. The potentials have no explicit long-range electrostatics. PET-MAD's energies favour large dipoles more than r²SCAN's do, so it probably exaggerates differences between layers. The slab's free faces can set its gap. The melt's height is fixed by an assumed volume for each oxide, which the added thickness mostly repeats.", "note": "This is one small glass. Its step scatters from glass to glass by 0.6 to 1.2 V, depending on the layer, so only the mean of many is a prediction. A state's shares are as the DFT code divides it among the atoms, and another division would give other shares.", "zero_of_the_shifts": "The blank only adds HfO₂ to HfO₂, which should shift nothing, yet its vacuum step lies 0.21 ± 0.05 V from that of the stack with no layer, for an unknown cause. So the zero of these shifts is unsure by about that much, and those from the blank were mostly more negative than the measured ones.", "threshold_shift_of_all_cells_V": {"mean": -0.231, "standard_error": 0.065, "cells": 126, "mean_from_the_stack_with_no_layer": -0.014}, "r2SCAN": {"vacuum_step_hafnia_less_silica_eV": -0.538, "slab_gap_eV": 2.985, "highest_filled_state_shares": {"O": 0.94, "Si": 0.0, "Hf": 0.06, "Pa": 0.0, "B": 0.0}, "lowest_empty_state_shares": {"O": 0.13, "Si": 0.0, "Hf": 0.02, "Pa": 0.85, "B": 0.0}, "threshold_shift_V": -0.732, "largest_force_left_eV_per_angstrom": 0.093, "dopants": {"B": {"effective_coordination_number": 2.94, "oxygen_bond_angstrom": 1.373, "share_of_its_oxygens_on_Si": 0.67, "share_of_its_oxygens_on_Hf": 0.33}, "Pa": {"effective_coordination_number": 4.44, "oxygen_bond_angstrom": 2.099, "share_of_its_oxygens_on_Si": 0.18, "share_of_its_oxygens_on_Hf": 0.73}}, "Si_O_Si_bridges": 41, "oxygens_on_one_Si": 14, "O_O_bonds": 0}, "structure_from_the_learned_potentials": {"cell_angstrom": [10.5, 10.5, 28.0], "elements": "O O Si Si O O O O O Si O O O Si Si Si O O Si O Si O O Si O Si O Si O O O O O O O Si Si O Si O Si Si Si O O O Si Si O Si O O O O Si O O Si O O O O O O Si O O O O O Si O Hf O O O O Hf Hf Hf O O O O O Hf O Hf O Hf O O O O Hf Hf O O Hf O O O Hf Hf Hf O O O O Hf O O Hf O O Hf Hf O O O O O O O O Hf O Hf O O O O Hf O O O Hf Hf O Hf O O Hf O Pa O O O O B O O O B Pa O", "tags": "010111000101001111101011001110110110000000100001010000011011101101010011221212221111212121112222121211121222112221121122122111121112122122211212111111111111", "positions_angstrom": [[4.548, 9.423, 6.344], [9.872, 3.408, 9.424], [1.286, 8.733, 8.954], [0.293, 2.143, 9.885], [4.952, 1.966, 14.161], [3.749, 1.673, 10.953], [8.358, 1.677, 8.515], [8.595, 7.397, 7.808], [8.01, 4.345, 7.62], [4.3, 5.64, 10.25], [7.079, 8.586, 5.855], [1.308, 2.682, 11.016], [4.397, 6.359, 8.732], [4.321, 5.8, 7.235], [0.603, 1.458, 15.494], [2.43, 10.21, 13.798], [9.13, 8.813, 10.071], [7.484, 6.04, 12.734], [10.155, 6.226, 14.085], [0.946, 1.65, 8.497], [9.346, 7.361, 9.286], [2.76, 8.645, 8.266], [5.962, 1.619, 9.731], [4.23, 3.44, 14.032], [8.089, 6.135, 5.629], [7.242, 4.876, 6.275], [1.519, 0.073, 15.148], [4.526, 2.402, 9.743], [2.28, 8.789, 13.077], [6.336, 0.711, 5.373], [5.679, 6.848, 16.385], [3.177, 6.179, 11.344], [6.229, 2.314, 7.412], [5.064, 7.112, 13.427], [3.043, 3.319, 12.911], [0.662, 1.818, 6.886], [0.393, 9.435, 6.279], [3.767, 2.085, 8.347], [6.037, 2.273, 5.814], [2.039, 2.406, 6.31], [8.977, 3.139, 8.084], [6.831, 1.205, 8.413], [2.559, 2.163, 11.909], [0.237, 0.528, 5.98], [6.647, 10.227, 7.792], [4.456, 2.57, 5.674], [3.451, 2.866, 6.929], [10.166, 9.748, 10.903], [1.895, 8.942, 5.837], [8.666, 5.429, 11.727], [9.952, 2.892, 6.801], [6.951, 3.549, 5.303], [3.434, 4.455, 7.211], [9.718, 8.455, 5.686], [8.378, 7.651, 6.221], [4.374, 4.012, 9.997], [8.521, 3.825, 11.8], [3.227, 8.516, 6.692], [9.998, 0.893, 10.671], [10.004, 5.892, 12.498], [2.12, 0.841, 12.727], [3.613, 6.975, 6.365], [5.286, 4.53, 13.403], [5.668, 5.944, 11.07], [6.135, 9.835, 6.294], [8.754, 6.168, 10.237], [0.512, 7.299, 9.13], [10.045, 9.428, 12.466], [0.296, 9.447, 7.892], [5.799, 5.492, 6.669], [5.888, 5.867, 12.676], [1.196, 9.494, 10.37], [1.54, 0.194, 21.167], [5.375, 8.948, 20.688], [6.332, 7.332, 18.998], [0.172, 0.198, 22.64], [1.322, 7.029, 19.023], [9.378, 1.943, 22.268], [1.54, 7.194, 21.166], [9.378, 8.942, 22.27], [1.657, 2.01, 16.697], [6.821, 4.548, 16.455], [6.566, 0.14, 19.126], [3.954, 10.267, 14.444], [5.42, 7.197, 22.646], [5.434, 9.112, 18.525], [8.232, 0.193, 22.696], [2.219, 7.199, 17.179], [2.652, 1.944, 20.884], [10.444, 5.431, 18.603], [4.374, 3.345, 18.001], [6.069, 9.444, 16.654], [0.173, 7.197, 22.641], [8.232, 3.694, 22.694], [4.125, 8.942, 22.271], [6.789, 7.194, 21.172], [3.57, 5.766, 17.755], [0.125, 5.45, 20.683], [7.767, 0.172, 16.002], [7.9, 1.944, 20.884], [6.693, 3.726, 19.086], [7.968, 2.28, 14.681], [5.176, 8.272, 15.236], [1.54, 3.694, 21.167], [2.494, 10.439, 17.412], [8.232, 7.193, 22.697], [5.421, 0.196, 22.645], [7.901, 5.445, 20.883], [8.625, 9.246, 17.007], [5.77, 1.947, 18.5], [7.903, 8.943, 20.884], [5.421, 3.696, 22.646], [4.124, 5.443, 22.272], [1.29, 6.213, 14.198], [1.387, 3.645, 18.964], [4.125, 1.943, 22.273], [10.432, 1.85, 18.549], [4.265, 0.601, 17.973], [0.126, 8.948, 20.684], [5.374, 5.449, 20.689], [1.011, 8.914, 17.219], [0.172, 3.695, 22.639], [2.98, 3.695, 22.694], [9.805, 1.296, 16.468], [9.191, 6.911, 18.499], [2.664, 3.954, 17.238], [7.149, 1.811, 17.058], [6.79, 0.193, 21.173], [1.527, 0.489, 18.969], [9.42, 0.288, 18.974], [3.543, 8.681, 17.844], [2.98, 0.194, 22.695], [2.836, 6.938, 13.264], [0.125, 1.949, 20.682], [2.654, 8.944, 20.88], [9.464, 3.662, 17.889], [9.376, 5.444, 22.269], [6.789, 3.694, 21.172], [5.374, 1.949, 20.688], [8.445, 3.629, 16.08], [3.264, 7.655, 15.309], [2.979, 7.194, 22.694], [9.848, 8.848, 18.451], [2.652, 5.444, 20.882], [5.764, 5.424, 18.036], [7.502, 0.927, 12.01], [3.532, 3.935, 15.386], [8.96, 10.143, 14.353], [9.402, 5.14, 15.05], [9.527, 9.074, 13.733], [0.218, 2.238, 14.169], [9.656, 7.813, 14.263], [6.227, 10.4, 14.457], [5.11, 0.625, 14.32], [8.867, 1.856, 12.811], [1.155, 5.445, 16.935]]}, "structure_after_r2SCAN": {"cell_angstrom": [10.5, 10.5, 28.0], "elements": "O O Si Si O O O O O Si O O O Si Si Si O O Si O Si O O Si O Si O Si O O O O O O O Si Si O Si O Si Si Si O O O Si Si O Si O O O O Si O O Si O O O O O O Si O O O O O Si O Hf O O O O Hf Hf Hf O O O O O Hf O Hf O Hf O O O O Hf Hf O O Hf O O O Hf Hf Hf O O O O Hf O O Hf O O Hf Hf O O O O O O O O Hf O Hf O O O O Hf O O O Hf Hf O Hf O O Hf O Pa O O O O B O O O B Pa O", "tags": "010111000101001111101011001110110110000000100001010000011011101101010011221212221111212121112222121211121222112221121122122111121112122122211212111111111111", "positions_angstrom": [[4.548, 9.423, 6.344], [9.872, 3.442, 9.407], [1.286, 8.733, 8.954], [0.346, 2.224, 9.86], [5.12, 2.233, 14.066], [3.771, 1.747, 10.928], [8.358, 1.677, 8.515], [8.595, 7.397, 7.808], [8.01, 4.345, 7.62], [4.406, 5.69, 10.247], [7.079, 8.586, 5.855], [1.366, 2.857, 10.936], [4.397, 6.359, 8.732], [4.321, 5.8, 7.235], [0.862, 1.821, 15.399], [2.576, 10.449, 13.704], [9.161, 8.916, 10.01], [7.604, 6.268, 12.706], [10.33, 6.484, 14.041], [0.946, 1.65, 8.497], [9.357, 7.436, 9.27], [2.76, 8.645, 8.266], [5.972, 1.616, 9.724], [4.367, 3.676, 13.896], [8.089, 6.135, 5.629], [7.242, 4.876, 6.275], [1.764, 0.409, 15.088], [4.566, 2.444, 9.72], [2.387, 9.022, 13.015], [6.336, 0.711, 5.373], [5.954, 7.156, 16.2], [3.322, 6.271, 11.342], [6.229, 2.314, 7.412], [5.241, 7.394, 13.279], [3.165, 3.492, 12.801], [0.662, 1.818, 6.886], [0.393, 9.435, 6.279], [3.767, 2.085, 8.347], [6.037, 2.273, 5.814], [2.039, 2.406, 6.31], [8.977, 3.139, 8.084], [6.831, 1.205, 8.413], [2.603, 2.337, 11.848], [0.237, 0.528, 5.98], [6.647, 10.227, 7.792], [4.456, 2.57, 5.674], [3.451, 2.866, 6.929], [10.209, 9.829, 10.858], [1.895, 8.942, 5.837], [8.789, 5.635, 11.74], [9.952, 2.892, 6.801], [6.951, 3.549, 5.303], [3.434, 4.455, 7.211], [9.718, 8.455, 5.686], [8.378, 7.651, 6.221], [4.497, 4.054, 9.987], [8.707, 4.037, 11.84], [3.227, 8.516, 6.692], [10.102, 0.978, 10.663], [10.122, 6.203, 12.447], [2.103, 1.034, 12.644], [3.613, 6.975, 6.365], [5.395, 4.778, 13.28], [5.81, 6.07, 10.966], [6.135, 9.835, 6.294], [8.769, 6.269, 10.222], [0.512, 7.299, 9.13], [10.109, 9.458, 12.395], [0.296, 9.447, 7.892], [5.799, 5.492, 6.669], [6.017, 6.11, 12.573], [1.233, 9.533, 10.34], [1.898, 0.575, 21.007], [5.733, 9.329, 20.528], [6.65, 7.698, 18.824], [0.529, 0.579, 22.48], [1.676, 7.383, 18.888], [9.735, 2.325, 22.108], [1.897, 7.575, 21.006], [9.735, 9.323, 22.11], [1.922, 2.372, 16.583], [7.121, 4.884, 16.373], [6.878, 0.516, 18.961], [4.135, 10.531, 14.241], [5.778, 7.578, 22.486], [5.754, 9.483, 18.38], [8.59, 0.575, 22.536], [2.526, 7.556, 17.052], [3.01, 2.325, 20.724], [10.749, 5.8, 18.461], [4.72, 3.766, 17.818], [6.398, 9.729, 16.506], [0.53, 7.578, 22.481], [8.589, 4.076, 22.534], [4.482, 9.324, 22.111], [7.146, 7.575, 21.012], [3.887, 6.123, 17.604], [0.482, 5.831, 20.523], [8.003, 0.485, 15.887], [8.258, 2.325, 20.724], [7.019, 4.093, 18.939], [8.183, 2.519, 14.59], [5.422, 8.574, 15.087], [1.897, 4.075, 21.007], [2.809, 10.803, 17.246], [8.589, 7.574, 22.537], [5.778, 0.577, 22.485], [8.258, 5.826, 20.723], [8.958, 9.638, 16.899], [6.065, 2.329, 18.368], [8.26, 9.324, 20.724], [5.778, 4.077, 22.486], [4.482, 5.825, 22.112], [1.462, 6.483, 14.107], [1.723, 4.016, 18.822], [4.483, 2.324, 22.113], [10.763, 2.216, 18.424], [4.586, 0.978, 17.782], [0.483, 9.33, 20.524], [5.732, 5.83, 20.529], [1.336, 9.273, 17.105], [0.529, 4.077, 22.479], [3.337, 4.076, 22.534], [10.06, 1.682, 16.364], [9.539, 7.298, 18.365], [2.944, 4.322, 17.12], [7.456, 2.163, 16.942], [7.147, 0.574, 21.013], [1.881, 0.852, 18.82], [9.759, 0.662, 18.868], [3.89, 9.046, 17.608], [3.338, 0.575, 22.535], [3.013, 7.191, 13.201], [0.482, 2.33, 20.522], [3.011, 9.326, 20.72], [9.774, 4.021, 17.8], [9.734, 5.825, 22.109], [7.146, 4.076, 21.012], [5.731, 2.33, 20.528], [8.688, 3.854, 16.03], [3.51, 7.918, 15.161], [3.337, 7.575, 22.534], [10.184, 9.236, 18.331], [3.01, 5.826, 20.722], [6.048, 5.786, 17.908], [7.695, 1.171, 11.96], [3.683, 4.212, 15.233], [9.203, 10.419, 14.264], [9.629, 5.368, 14.987], [9.682, 9.269, 13.704], [0.443, 2.581, 14.076], [9.801, 8.048, 14.317], [6.412, 10.671, 14.318], [5.296, 0.888, 14.164], [9.072, 2.066, 12.766], [1.461, 5.808, 16.796]]}, "run_times": ["melt and quench of 2 cells with the learned potential PET-MAD, 64 runs (156 atoms): 2,902 to 4,770 s each on 4 vCPUs (AMD EPYC).", "r²SCAN relaxation, 127 runs (156 atoms): 248 to 3,036 s each on 16 vCPUs (AMD EPYC, Intel Xeon).", "HSE06 single point, 4 runs (156 atoms): 382 to 562 s each on 16 vCPUs (AMD EPYC)."]}